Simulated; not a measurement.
{"formula": "Ba2AuIn", "space_group": "P4/mmm", "property": "Bader charges", "method": {"name": "r²SCAN, with Bader's analysis of the density", "program": "our DFT code", "known_error": "In our tests on over 100 crystals, our DFT code's and VASP's mean charges of an element differed by 0.01 e in the median, and by about 0.3 e at most, in perchlorates, where our DFT code's match a calculation with all the electrons."}, "notes": ["A Bader charge is not an oxidation state: in a salt it's usually smaller, and in an alloy it also counts how the atoms share the space.", "Our own script averages the atoms' charges, and gives any maximum of the density on a bond between two like atoms of a non-metal or metalloid to those atoms.", "Electrons between the atoms, as in an electride, count as an atom's unless the density has a maximum there.", "The values leave out spin–orbit coupling."], "structure": {"cell": {"a": 5.942, "c": 4.007}, "sites": [["Ba", "2e", 0, 0.5, 0.5], ["Au", "1a", 0, 0, 0], ["In", "1c", 0.5, 0.5, 0]], "relaxed_in": "r²SCAN", "starting_structure": "a calculated one from the Alexandria database"}, "values": {"mean_charges_e": {"Ba": 1.16, "Au": -1.19, "In": -1.13}, "mean_basin_volumes_Å3": {"Ba": 29.7, "Au": 39.8, "In": 42.2}}, "ground_state": {"method": "r²SCAN", "program": "our DFT code", "energy_above_hull_meV_per_atom": 86, "magnetic_order": "none"}, "run_times": {"this_property": ["Our DFT code, r²SCAN single point with Bader charges (4 atoms, 1,408 k-points): 44 s on 4 vCPUs (Intel Xeon)."]}}